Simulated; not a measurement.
{"formula": "K3Li2PdF9", "space_group": "P-3m1", "property": "band gap", "method": {"name": "HSE06, without phonons or spin–orbit coupling, but for the values that name the coupling", "program": "dft", "known_error": "We have no test on such crystals, and in our tests on nine compounds of Pd, Pt or Ir without moments, none an oxide, fluoride or chloride, HSE06 missed the measured gap by 0.3 eV on average, either way."}, "notes": ["If this gap lies between the filled and the empty d levels of Pd, excitations within that shell can absorb light far below it."], "values": {"band_gap_eV": 3.43, "gap_type": "indirect", "valence_top_at": "A", "conduction_bottom_at": "L", "least_direct_gap_eV": 3.52, "least_direct_gap_at": "L", "band_gap_with_spin_orbit_eV": 3.44}, "structure": {"cell": {"a": 5.701, "c": 7.162}, "sites": [["K", "1a", 0, 0, 0], ["K", "2d", "1/3", "2/3", 0.2997], ["Li", "2d", "1/3", "2/3", 0.8902], ["Pd", "1b", 0, 0, 0.5], ["F", "3e", 0.5, 0, 0], ["F", "6i", 0.159, 0.841, 0.6537]], "relaxed_in": "r²SCAN", "starting_structure": "a calculated one from the Alexandria database"}, "ground_state": {"method": "r²SCAN", "program": "dft", "energy_above_hull_meV_per_atom": 19, "band_gap_eV": 1.96, "magnetic_order": "none"}, "notes_on_the_results": {"notes": ["The gap with spin–orbit coupling is HSE06's, plus the 0.01 eV that the coupling adds to the gap in r²SCAN on this structure."]}, "run_times": {"this_property": ["HSE06 single point with band energies (15 atoms, 4×4×4 k-mesh, bands at 2 k-points): 26 s on 16 vCPUs (Intel Xeon).", "r²SCAN+SOC single point with band energies (15 atoms, 4×4×4 k-mesh, with a search for the band edges over many further k-points): 14 s on 16 vCPUs (Intel Xeon).", "Together these used 11 vCPU-minutes.", "Of these, the runs added for a study of the band edges with spin–orbit coupling (methods run: r²SCAN+SOC) used 3.7 vCPU-minutes.", "A calculation may also rest on runs that weren't added for it."]}}